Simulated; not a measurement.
{"formula": "CuSi2P3", "space_group": "Imm2", "property": "orbital make-up of the electronic states", "method": {"name": "r²SCAN, with Löwdin's projections of the states", "program": "our DFT code", "known_error": "In our tests on 61 crystals, our DFT code and VASP agreed within 0.05 eV on a centre and 1 point on a share nine times in ten, but another choice of orbitals often changes a share by 10 to 60% of itself, and typically moves a centre by 0.1 eV, or by 0.3 for an early metal's d and 0.7 for a metal's p."}, "notes": ["Our DFT code projects the states on free atoms' orbitals, made orthogonal by Löwdin's method, and our own script averages over energy, so counts and shares are approximate.", "A shell's centre is the mean energy of the middle 80% of its filled states, over all its element's atoms, and its marks are the means around their 10% and 90% points. Its count includes its share of the bonds, so a formally empty shell has one too.", "Energies are from the Fermi level, and states are counted down to −12 eV, or −17 for Si 3p and P 3p. A shell may have gaps between its marks, so its centre is a mean and needn't be a level. Weight in a distant band can pull a mark far out, and the centre too.", "Densities of states are of both spins, and are converged to about 5%, except beside narrow peaks and in dips. Those at the Fermi level are averaged over about 0.1 eV, so beside a steep edge they take in its tail.", "The rest of the states lies in shells that aren't named, such as most elements' outer s, or in no orbital, as between the atoms. Most metals' empty p shells aren't projected on, so their neighbours' counts and shares take in part of that weight."], "caution": "The crystal's structure or ground state is in some doubt; see the notes after the results.", "values": {"filled_shells": {"Cu 3d": {"electrons_per_atom": 9.7, "centre_eV": -3.54, "lower_mark_eV": -4.8, "upper_mark_eV": -2.0}, "Si 3p": {"electrons_per_atom": 2.4, "centre_eV": null, "lower_mark_eV": null, "upper_mark_eV": -3.0}, "P 3p": {"electrons_per_atom": 3.8, "centre_eV": -4.82, "lower_mark_eV": -8.5, "upper_mark_eV": -1.7}}, "states_at_the_fermi_level_per_eV_per_atom": 0.05, "mean_states_per_eV_per_atom_in_ranges_from_the_fermi_level": {"−1.5 to 0 eV": 0.14, "−0.3 to 0 eV": 0.054, "0 to 0.3 eV": 0.056, "0 to 1.5 eV": 0.28}, "shares_at_the_fermi_level_percent": {"P 3p": 48, "Si 3p": 18, "Cu 3d": 13, "the rest": 21}, "states_at_the_fermi_level_per_eV_per_atom_of_its_element": {"Cu 3d": 0.038, "Si 3p": 0.027, "P 3p": 0.048}}, "structure": {"cell": {"a": 3.682, "b": 11.032, "c": 5.273}, "sites": [["Cu", "2a", 0, 0, 0], ["Si", "4d", 0, 0.3367, 0.0096], ["P", "2b", 0, 0.5, 0.2522], ["P", "4d", 0, 0.1664, 0.2505]], "relaxed_in": "r²SCAN", "starting_structure": "a calculated one from the Alexandria database"}, "ground_state": {"method": "r²SCAN", "program": "our DFT code", "energy_above_hull_meV_per_atom": 5, "magnetic_order": "none"}, "notes_on_the_results": {"notes": ["Part of Si 3p lies far down, among the s bands, which pull its lower mark down to −12.8 eV, and can pull its centre too, which comes out at −6.60 eV, so neither is given as a value.", "Within 1.5 eV of the Fermi level the density of states, per eV and atom and averaged over about 0.1 eV, is highest (0.63) at the upper end of that range. Within 1.5 eV of the Fermi level it is lowest (0.034) at +0.05 eV.", "The remaining notes are on the crystal's structure and ground state.", "The crystal lies 5 meV per atom above another structure of this formula, one from Alexandria in space group Cc.", "The ground state's bands, in r²SCAN, touch or overlap only slightly, and that functional can close a real gap."]}, "run_times": {"this_property": ["Our DFT code, r²SCAN single point with density of states (6 atoms, 10×10×10 k-mesh, 19×19×19 k-mesh for the density of states): 28 s on 16 vCPUs (AMD EPYC)."]}}